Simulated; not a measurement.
{"formula": "ScCu2Ga3", "space_group": "Immm", "property": "electric field gradients and quadrupole couplings", "method": {"name": "r²SCAN", "program": "dft", "known_error": "In our tests on 74 crystals, 83 quadrupole couplings of various elements lay typically 10% from the measured ones, and within 25% four times in five, though small ones can be far off."}, "notes": ["The gradients are for atoms at rest. Vzz is the tensor's principal value of largest size. A coupling is the size of eQVzz/h, for the isotope's tabulated quadrupole moment Q (Stone, IAEA, INDC(NDS)-0833, 2021). A site's number counts its element's sites in the structure's order."], "caution": "Some of these results are doubtful; see the notes after them.", "structure": {"cell": {"a": 4.045, "b": 7.377, "c": 12.544}, "sites": [["Sc", "4i", 0, 0, 0.3732], ["Cu", "4g", 0, 0.3406, 0], ["Cu", "4j", 0.5, 0, 0.1964], ["Ga", "4h", 0, 0.3356, 0.5], ["Ga", "8l", 0, 0.2047, 0.1736]], "relaxed_in": "r²SCAN", "starting_structure": "a calculated one from the Alexandria database"}, "values": {"sites": {"Sc": {"Vzz_1e21_V_per_m2": 2.51, "asymmetry": 0.13, "isotope": "45Sc", "quadrupole_coupling_size_MHz": 13.4, "highest_NQR_line_MHz": 2.86}, "Cu1": {"Vzz_1e21_V_per_m2": -3.12, "asymmetry": 0.72, "Vzz_axis": "along b (towards a neighbouring Cu)", "isotope": "63Cu", "quadrupole_coupling_size_MHz": 16.6, "highest_NQR_line_MHz": 8.99}, "Cu2": {"Vzz_1e21_V_per_m2": -2.13, "asymmetry": 0.55, "Vzz_axis": "along a", "isotope": "63Cu", "quadrupole_coupling_size_MHz": 11.3, "highest_NQR_line_MHz": 5.94}, "Ga1": {"Vzz_1e21_V_per_m2": -9.84, "asymmetry": 0.78, "isotope": "69Ga", "quadrupole_coupling_size_MHz": 40.7, "highest_NQR_line_MHz": 22.3}, "Ga2": {"Vzz_1e21_V_per_m2": -6.02, "asymmetry": 0.89, "isotope": "69Ga", "quadrupole_coupling_size_MHz": 24.9, "highest_NQR_line_MHz": 14.0}}}, "ground_state": {"method": "r²SCAN", "program": "dft", "energy_above_hull_meV_per_atom": 62, "magnetic_order": "none"}, "notes_on_the_results": {"notes": ["By Löwdin's projections, Cu1's d orbitals hold 9.66 electrons, and dxy + dx²−y² − (dxz + dyz)/2 − dz² is −0.05, with z along the axis of Vzz; Cu2's d orbitals hold 9.69 electrons, and dxy + dx²−y² − (dxz + dyz)/2 − dz² is +0.02, with z along the axis of Vzz. These counts move charge from anions to cations, so they compare only between sites with like neighbours, and to about 0.03 electron. A positive imbalance makes Vzz more positive, but uneven p orbitals, which aren't counted, often outweigh it.", "At Sc, Ga1 and Ga2, a coarser mesh of k-points may change the gradient by up to a quarter, or by 0.04 × 10²¹ V/m² where it is small.", "Where the asymmetry is near 1, Vzz's sign and axis say little."]}, "run_times": {"this_property": ["r²SCAN single point with electric field gradients (12 atoms, 1,080 k-points): 33 s on 16 vCPUs (Intel Xeon).", "r²SCAN single point with electric field gradients (12 atoms, 480 k-points): 30 s on 4 vCPUs (AMD EPYC).", "r²SCAN single point (12 atoms, 480 k-points): 42 s on 4 vCPUs (AMD EPYC).", "Together these used 14 vCPU-minutes."]}}